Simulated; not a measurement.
{"formula": "Rb2SnTe3O12", "space_group": "R-3m", "property": "refractive index and optical absorption", "method": {"name": "r²SCAN by independent particles, moved to HSE06's gap, without excitons, local fields, phonons or spin–orbit coupling", "program": "dft", "known_error": "In our tests on 54 crystals with direct gaps over 1.2 eV, it missed the refractive index measured below the gap by 3% on average, while Abbe numbers were about a quarter too high, and absorption near the edge was often only half the measured."}, "notes": ["If p, d or f levels of Te form a band edge, spin–orbit coupling mixes them, which can brighten a weak or forbidden transition, though not one that parity forbids, and can shrink the spread between polarisations.", "The onsets share the error of HSE06's gap. In our tests on 31 oxides and halides of Zn, Cd, Ga, In, Ge, Sn or Sb, HSE06's gap was nearly always narrower than the measured one, by 0.55 eV on average.", "The remaining notes are on the crystal's structure and ground state.", "The gap of an oxide of Zn, Cd, In or tetravalent Sn in r²SCAN is often half the real one."], "values": {"refractive_index_at_long_wavelengths": 1.82, "electronic_permittivity": 3.29, "refractive_index_at_589_nm": 1.85, "refractive_index_at_589_nm_by_polarisation": {"across c": 1.84, "along c": 1.87}, "birefringence_at_long_wavelengths": 0.021, "birefringence_at_589_nm": 0.022, "abbe_number": 29, "onset_of_direct_absorption_at_1_per_μm_eV": 3.7, "onset_above_band_gap_eV": 0.91, "onset_of_direct_absorption_at_10_per_μm_eV": 4.63, "direct_absorption_at_589_nm_per_μm": 0, "efficiency_of_an_ideal_solar_cell_0.5_μm_thick_by_direct_absorption_percent": 0.6}, "structure": {"cell": {"a": 7.232, "c": 17.615}, "sites": [["Rb", "6c", 0, 0, 0.3741], ["Sn", "3a", 0, 0, 0], ["Te", "9d", 0.5, 0, 0.5], ["O", "18h", 0.1312, 0.8688, 0.1877], ["O", "18h", 0.1378, 0.8622, 0.9378]], "relaxed_in": "r²SCAN", "starting_structure": "a guess, made by putting other elements into another crystal's structure, and relaxing or resizing it with learned potentials"}, "ground_state": {"method": "r²SCAN", "program": "dft", "energy_above_hull_meV_per_atom": 0, "magnetic_order": "none"}, "notes_on_the_results": {"notes": ["Every transition is moved up by 1.03 eV, which makes the least direct gap 3.01 eV, as in HSE06. The band gap in HSE06 is 2.79 eV, and without phonons nothing is absorbed between the two.", "The transition across r²SCAN's least direct gap, at Γ, is forbidden or nearly so: its Kane energy 2|p|²/m is under 0.01 eV. The first transition at that point whose mean Kane energy is 1 eV or more lies 0.70 eV higher.", "Direct absorption that is under 1 per μm, but can still matter in a thick piece, begins at the least direct gap of 3.01 eV.", "Some polarisation reaches 1 per μm at 3.68 eV, and at 3.78 eV all of them do, a spread of 0.10 eV. By axis, it is first reached at 3.68 eV across c and 3.78 eV along c.", "Up to 10 eV, the mean ε₂, smoothed by 0.1 eV, has a peak of 1.4 at 7.3 eV.", "Sunlight (AM1.5G) offers 3.2 mA/cm² above the band gap of 2.79 eV, of which a film 500 nm thick on a mirror, with no reflection at its front, absorbs 0.3 by direct transitions. With only the radiative loss of a perfect absorber with that gap, a film's efficiency would be 0.6%."]}, "run_times": {"this_property": ["HSE06 single point with band energies (18 atoms, 50 k-points, bands at 3 k-points): 67 s on 16 vCPUs (Intel Xeon).", "r²SCAN single point with independent-particle optics (18 atoms, 4×4×4 k-mesh, 133 bands, k·p interpolation between the k-points): 80 s on 4 vCPUs (Intel Xeon).", "r²SCAN single point with independent-particle optics (18 atoms, 4×4×4 k-mesh, 1 k-point for the optics, 27 empty bands): 24 s on 4 vCPUs (Intel Xeon).", "Together these used 25 vCPU-minutes."]}}